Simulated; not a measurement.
{"formula": "RbKTl2I8", "space_group": "I-4", "property": "electric field gradients and quadrupole couplings", "method": {"name": "r²SCAN+rVV10", "program": "dft", "known_error": "In our tests on 74 crystals, 83 quadrupole couplings of various elements lay typically 10% from the measured ones, and within 25% four times in five, though small ones can be far off."}, "notes": ["The gradients are for atoms at rest. Vzz is the tensor's principal value of largest size. A coupling is the size of eQVzz/h, for the isotope's tabulated quadrupole moment Q (Stone, IAEA, INDC(NDS)-0833, 2021). A site's number counts its element's sites in the structure's order.", "Spin–orbit coupling is left out, which can move the gradients at and beside Tl and I. In our tests it moved some heavy elements' by next to nothing, and Bi's in Bi₂Se₃ by over half.", "We haven't compared a gradient at Tl1 and Tl2 with measurement, so the known error doesn't cover it.", "The remaining notes are on the crystal's structure and ground state.", "The gap of a halide in r²SCAN+rVV10 is typically 25 to 35% too narrow, by our tests.", "With spin–orbit coupling a gap in r²SCAN+rVV10 is usually too narrow, so it needn't be nearer the real one than the gap without."], "structure": {"cell": {"a": 7.806, "c": 17.666}, "sites": [["Rb", "2a", 0, 0, 0], ["K", "2c", 0, 0.5, 0.25], ["Tl", "2b", 0, 0, 0.5], ["Tl", "2d", 0, 0.5, 0.75], ["I", "8g", 0.1653, 0.2499, 0.4113], ["I", "8g", 0.1703, 0.7523, 0.8355]], "relaxed_in": "r²SCAN+rVV10", "starting_structure": "a calculated one from the Alexandria database"}, "values": {"sites": {"Rb": {"Vzz_1e21_V_per_m2": 0.45, "asymmetry": 0.0, "isotope": "87Rb", "quadrupole_coupling_size_MHz": 1.45, "highest_NQR_line_MHz": 0.727}, "K": {"Vzz_1e21_V_per_m2": 0.28, "asymmetry": 0.0, "isotope": "39K", "quadrupole_coupling_size_MHz": 0.41, "highest_NQR_line_MHz": 0.205}, "Tl1": {"Vzz_1e21_V_per_m2": 3.28, "asymmetry": 0.0}, "Tl2": {"Vzz_1e21_V_per_m2": 6.52, "asymmetry": 0.0}, "I1": {"Vzz_1e21_V_per_m2": 67.1, "asymmetry": 0.07, "Vzz_axis": "towards a neighbouring Tl", "isotope": "127I", "quadrupole_coupling_size_MHz": 1116, "highest_NQR_line_MHz": 334}, "I2": {"Vzz_1e21_V_per_m2": 66.8, "asymmetry": 0.11, "Vzz_axis": "towards a neighbouring Tl", "isotope": "127I", "quadrupole_coupling_size_MHz": 1112, "highest_NQR_line_MHz": 333}}}, "ground_state": {"method": "r²SCAN+rVV10", "program": "dft", "energy_above_hull_meV_per_atom": 47, "magnetic_order": "none"}, "notes_on_the_results": {"notes": ["By Löwdin's projections, I1's p orbital along the axis of Vzz holds 1.47 electrons, and the two across it 1.92 each on average; I2's p orbital along the axis of Vzz holds 1.47 electrons, and the two across it 1.92 each on average. These counts move charge from anions to cations, so they compare only between sites with like neighbours, and to about 0.03 electron. In our tests such counts followed large changes of a gradient, but not always those of about 10%."]}, "run_times": {"this_property": ["r²SCAN+rVV10 single point with electric field gradients (12 atoms, 75 k-points): 31 s on 4 vCPUs (AMD EPYC).", "r²SCAN+rVV10 single point (12 atoms, 75 k-points): 42 s on 4 vCPUs (AMD EPYC).", "Together these used 4.9 vCPU-minutes."]}}